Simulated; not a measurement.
{"property": "adsorption energy", "adsorbate": "EtNH2", "adsorbate_name": "ethylamine", "adsorbate_formula": "C2H7N", "surface": "bare Cu(111)", "series": ["Adsorption of ammonia and the primary amines, RNH2, on bare Cu(111), changing the group R", "Adsorption of ethyl compounds, EtX, on bare Cu(111), changing the head group X", "Adsorption of EtNH2 on the close-packed faces of bare metals, changing the metal", "Adsorption of EtNH2 on the metals, nitrides and oxides that meet in selective deposition, changing the surface"], "definition": "The energy of the slab with one adsorbate, less those of the relaxed clean slab and the free adsorbate, so that a negative one means binding. It has no zero-point, thermal or spin–orbit term.", "method": "Plane-wave PAW DFT, with a dipole correction and Gaussian smearing of 0.2 eV, extrapolated to none. r²SCAN+rVV10 relaxed the slabs at a cutoff of 570 eV with a shifted 2×2 mesh, and their energies are single points with a shifted 4×4 mesh. rev-vdW-DF2 and vdW-DF2 each relaxed the lowest structure and its references again, with no search of its own (so a looser form may be lower in it) and with the slab scaled to its own lattice, at 510 eV (570 for vdW-DF2). The free adsorbate is in a box, at Γ with 0.01 eV of smearing, relaxed from a conformer that the learned potential OrbMol chose. The DFT code's cutoffs are the middle of a smooth edge, and its single points have its search for lower electronic states. The slab's runs have no spin.", "slab": "The slab was cut from the bulk crystal, with 4 atomic layers. The lowest 2 are held at the bulk's places. Its cell has 64 Cu, and one adsorbate on one side, which is 1.14 per nm².", "search": "The learned potential PET-MAD with D3 and another learned potential proposed poses from 240 starts and 48 further moves. DFT took a few steps in 10 trials, and went on to relax 5. The search was for the whole molecule, and didn't look for its reactions, whose products may lie much lower. Starts were put in contact, so a barrier may lie between the gas and a structure here.", "known_errors": "Against 16 measured energies of NH₃ and small organic molecules on Cu, Ag, Au and Pt, r²SCAN+rVV10 failed our check. It missed them by 0.22 eV on average (31% of their mean), always binding too strongly, and changes between like cases by 0.22 eV (42%). The other methods' errors in the energies were 11% in rev-vdW-DF2, 34% in vdW-DF2 and 55% in RPBE (4 cases). Against the RPA on its own structures, on Cu, Ru, Mo and TiN, r²SCAN+rVV10 bound molecules more strongly by 0.42 eV on average (44%, in 38 cases), and atoms and radicals by 0.45 eV (12%, in 17). rev-vdW-DF2 did so by 21% and 13%. In 70 random cases, two searches that were at least as thorough as this one differed by over 0.05 eV in five (by up to 1.2 eV, or about 50%), and in a sixth only one of them found a minimum with the molecule whole. So a lower structure is missed in a few per cent or more. In 25 cases, 1.3 to 2 times the area moved the energy by 0.02 eV on average (1%), and 0.19 at most. On ten metallic faces two more held layers moved CO's and O's energies by 0.06 eV on average (2%), and by 0.13 at most.", "adsorption_energy_eV": {"r²SCAN+rVV10": -1.04, "rev-vdW-DF2": -0.87, "vdW-DF2": -0.64}, "agreement": "The 3 functionals agree on the sign. They span 0.40 eV, or 38% of r²SCAN+rVV10's value.", "log10_of_the_desorption_rate_per_s": {"about": "Only an estimate, which takes the binding energy for the barrier. Its prefactor of 1e16 per second is assumed, and could be off by two or three powers of ten. Each 0.1 eV of error in the energy is about another, and r²SCAN+rVV10 mostly binds too strongly, so the true rate is probably higher, and may lie outside the range. A reaction may come first.", "150 °C": {"r²SCAN+rVV10": 4, "range_over_the_functionals": [4, 8]}, "300 °C": {"r²SCAN+rVV10": 7, "range_over_the_functionals": [7, 10]}}, "in_r²SCAN+rVV10": {"geometry": {"about": "A bond here is a distance within 0.4 Å of the sum of two covalent radii, or 0.3 Å with H.", "binding": "Its N is bonded to 1 Cu of the surface.", "bonds_to_the_surface": {"adsorbate N (which had bonds to 1 C and 2 H) to surface Cu": {"ang": [2.09], "bond_index_ICOBI": [0.2]}}, "height_of_its_lowest_N_over_the_outermost_Cu_ang": 2.25, "its_most_changed_bonds_free_and_adsorbed_ang": {"C–N": [[1.464, 1.484]]}, "angles_free_and_adsorbed_deg": {"at its bonded N": [[106.4, 109.8, 110.5], [105.9, 109.7, 109.8]]}, "largest_move_in_the_slab_but_for_H_ang": {"Cu": 0.18}, "shortest_distance_to_its_periodic_images_ang": 6.36}, "parts_of_the_energy_eV": {"straining_the_slab": 0.09, "straining_the_adsorbate": 0.03, "between_its_periodic_images_without_the_slab": 0.0, "joining_the_two_in_those_shapes": -1.16}, "rVV10's_term_within_the_whole_eV": -0.31, "bader_charges_e": {"net_on_the_adsorbate's_atoms": 0.08, "at_its_closest_bonds_before_and_after": {"adsorbate N (which had bonds to 1 C and 2 H)": [-1.04, -1.06], "surface Cu": [-0.03, 0.17]}}, "dipole_of_the_free_adsorbate_debye": 1.26, "work_function_clean_and_covered_eV": [4.93, 3.72], "d_band_centre_of_the_clean_site_from_the_fermi_level_eV": {"Cu": -2.61}, "other_relaxed_structures": [{"binding": "Its H is near enough to the surface's Cu for a long or partial bond.", "closest_bonds": ["adsorbate H (which had bonds to 1 C) to surface Cu, 2.03 Å"], "energy_from_the_same_zero_eV": -0.52}], "structure": {"about": "In Å, from the slab's nearest atom, with z along the outward normal.", "cell_ang": [[10.07, 0.0, 0.0], [-5.035, 8.721, 0.0], [0.0, 0.0, 27.0]], "adsorbate": ["C 0.98 -1.81 3.09", "C 1.04 -0.31 2.94", "N -0.06 0.19 2.08", "H 1.06 -2.31 2.11", "H 1.80 -2.17 3.71", "H 0.04 -2.13 3.54", "H 0.99 0.17 3.92", "H 1.98 0.00 2.47", "H -0.15 1.20 2.19", "H -0.95 -0.20 2.40"], "nearest_atoms_of_the_slab": ["Cu 0.00 0.00 0.00", "Cu 1.27 -2.19 -0.20", "Cu 2.54 0.01 -0.20", "Cu -1.27 2.21 -0.21", "Cu 1.26 2.21 -0.20", "Cu -2.55 0.00 -0.20", "Cu -0.01 -4.36 -0.18", "Cu -1.28 -2.19 -0.19", "Cu 2.51 -4.36 -0.18", "Cu 3.78 -2.18 -0.18", "Cu 3.77 2.19 -0.18"]}}, "as_the_other_functionals_relaxed_it": {"rev-vdW-DF2": {"lattice_longer_by_percent": 1.3, "bond_from_its_N_to_Cu_ang": 2.12}, "vdW-DF2": {"lattice_longer_by_percent": 5.4, "bond_from_its_N_to_Cu_ang": 2.23}}, "orbital_levels_from_the_vacuum_eV": {"about": "An empty level within 1.2 eV of the vacuum is left out.", "r²SCAN+rVV10": {"free_adsorbate": {"highest_filled": -5.68}}}, "runs_below": "They are those on the slab with its adsorbate, and any that ran out of memory. The references' had like inputs, and are left out with their warnings. The first steps were stopped after six on purpose, which the DFT code can call a failure.", "run_times": ["relaxations with a learned potential, and not DFT (74 atoms): 21 s on one shared H100.", "search for poses with the learned potential PET-MAD-S 1.6.0 and D3 (74 atoms): 1,158 s on 16 vCPUs (AMD EPYC).", "r²SCAN+rVV10 first steps from several poses in the DFT code, 3 runs (74 atoms): 537 to 962 s each on 8 vCPUs (AMD EPYC).", "r²SCAN+rVV10 relaxation, 4 runs (74 atoms): 69 to 691 s each on 8 vCPUs (AMD EPYC).", "r²SCAN+rVV10 single point, 3 runs (74 atoms): 260 to 543 s each on 16 vCPUs (AMD EPYC).", "rev-vdW-DF2 relaxation (74 atoms): 406 s on 8 vCPUs (AMD EPYC).", "rev-vdW-DF2 single point (74 atoms): 91 s on 16 vCPUs (AMD EPYC).", "vdW-DF2 relaxation (74 atoms): 737 s on 8 vCPUs (AMD EPYC).", "vdW-DF2 single point (74 atoms): 116 s on 16 vCPUs (AMD EPYC)."]}